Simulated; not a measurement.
{"formula": "Ba4LaMg5", "space_group": "P4/mmm", "property": "plasma frequency and Fermi velocity", "method": {"name": "r²SCAN", "program": "The DFT code and BoltzTraP2 26.3.1", "known_error": "In our tests on 28 metals, its plasma frequencies missed the measured ones by 13% in the median and were mostly too high, most of all in the magnets Fe and FeSn, at 1.7 and 2.6 times the measured."}, "notes": ["BoltzTraP2 interpolated the bands from 63 irreducible k-points. The sums over the Fermi surface are at 300 K, without spin–orbit coupling. The plasma frequency is Drude's, unscreened. All electrons are taken to have one mean free path λ, which isn't calculated. Correlations that make electrons heavier are left out.", "These are the figures of the magnetic order that is given, and can change much with that order."], "caution": "The crystal's structure or ground state is in some doubt; see the notes after the results.", "values": {"plasma_frequency_eV": 3.1, "rms_fermi_velocity_1e5_m_per_s": 4.36, "resistivity_times_mean_free_path_1e-16_ohm_m2": 23.1, "lowest_plasma_frequency_eV": 2.66, "highest_plasma_frequency_eV": 3.3, "resistivity_times_mean_free_path_along_best_axis_1e-16_ohm_m2": 20.6, "resistivity_times_mean_free_path_along_worst_axis_1e-16_ohm_m2": 30.7, "spin_polarisation_of_current_percent": -6}, "structure": {"cell": {"a": 4.259, "c": 21.866}, "sites": [["Ba", "2g", 0, 0, 0.1884], ["Ba", "2g", 0, 0, 0.3963], ["La", "1a", 0, 0, 0], ["Mg", "1d", 0.5, 0.5, 0.5], ["Mg", "2h", 0.5, 0.5, 0.0806], ["Mg", "2h", 0.5, 0.5, 0.2934]], "relaxed_in": "r²SCAN", "starting_structure": "a calculated one from the Alexandria database"}, "ground_state": {"method": "r²SCAN", "program": "dft", "energy_above_hull_meV_per_atom": 33, "magnetic_order": "ferromagnetic", "kind_of_order_is_decided_in_this_method": false}, "notes_on_the_results": {"notes": ["The plasma frequency is 3.30 eV in the ab plane and 2.66 along c, with a root mean square of 3.10.", "The resistivity times λ is 20.6 × 10⁻¹⁶ Ω m² in the ab plane and 30.7 along c, with a harmonic mean of 23.1.", "The mean plasma frequency is 2.12 eV for the majority spin and 2.26 eV for the minority spin, which add in squares. In these sums the two spins have 0.36 and 0.41 states per eV and atom, with root-mean-square velocities of 4.35 and 4.38 × 10⁵ m/s. With one relaxation time, the current's spin polarisation is 6%, in favour of the minority spin.", "The remaining notes are on the crystal's structure and ground state.", "The magnetic order is undecided, since a rougher run with opposed spins, which are slight within the atomic spheres, ended near or below parallel spins and wasn't followed up. DFT often gives a metal weak moments that the real one lacks, so this one's may not be real."]}, "run_times": {"this_property": ["r²SCAN single point with band energies, 3 runs (10 atoms, 256 k-points, spin-polarised): from 24 s (bands at 63 k-points) to 61 s (bands at 320 k-points) on 16 vCPUs (AMD EPYC), summing to 1.9 min.", "BoltzTraP2, band interpolation and Boltzmann transport, 2 runs (10 atoms): 6 s (20 bands, 40 irreducible k-points) and 7 s (21 bands, 63 irreducible k-points) on 4 vCPUs (AMD EPYC).", "Together these used 32 vCPU-minutes."]}}